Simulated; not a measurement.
{"formula": "VCo2Pt2", "space_group": "Cmcm", "property": "magnetic ground state among collinear orders", "method": {"name": "r²SCAN", "program": "dft", "known_error": "On metals of V to Ni other than oxides and halides in our tests, it told rightly whether a magnet has a net moment or is an antiferromagnet in 82 of 96, made strong magnets' net moments 14% too large on average, and gave moments to 13 of 22 that have no magnetic order. Its competing phases and elements may have used any of our builds. Put on one zero, their energies agreed within 0.13 meV per atom in nine of ten, but about one magnetic run in fifty ended in another state."}, "notes": ["The moments are spins alone, and a site's is that within a sphere whose radius is about 0.4 of its atom's shortest bond.", "A label such as Co1 counts that element's sites, in the structure's order.", "The values with spin–orbit coupling rest on a further run, with no atom moved and the spins started along c. All the others leave it out.", "Moments that are too large can reverse the polarisation's sign, as they do in iron.", "r²SCAN puts the magnetic metals Cr, Fe and Co too low in energy beside many of their compounds, so one that has been made can seem unstable, most of all where that element is among its competing phases.", "In our tests r²SCAN made most magnetic metals' net moments too large, a few by over half. A weak moment can be several times too large, and even a large one may not be real."], "caution": "Some of these results are doubtful; see the notes after them.", "structure": {"cell": {"a": 3.784, "b": 18.505, "c": 3.768}, "sites": [["V", "4c", 0, 0.147, 0.25], ["Co", "4c", 0, 0.3543, 0.25], ["Co", "4c", 0, 0.553, 0.25], ["Pt", "4c", 0, 0.7491, 0.25], ["Pt", "4c", 0, 0.9475, 0.25]], "relaxed_in": "r²SCAN", "starting_structure": "a calculated one from the Alexandria database"}, "values": {"magnetic_order": "ferrimagnetic", "kind_of_order_is_decided_in_this_method": true, "net_moment_μB_per_formula_unit": 2.25, "magnetisation_T": 0.4, "site_moments_μB": {"V": -1.27, "Co1": 1.88, "Co2": 1.81, "Pt1": 0.13, "Pt2": 0.12}, "spin_polarisation_at_fermi_level_percent": -50, "with_spin_orbit": {"sizes_of_spin_moments_μB": {"V": 1.24, "Co": 1.83}, "net_spin_moment_μB_per_formula_unit": 2.23}, "without_it_on_the_same_k_points": {"sizes_of_spin_moments_μB": {"V": 1.29, "Co": 1.84}, "net_spin_moment_μB_per_formula_unit": 2.2}, "list_of_orders": [{"order": "the ground state's order (spins opposed in none of the Co1–Co2 pairs at 2.55 Å, all of the Co2–V pairs at 2.57 Å, none of the Co2–Co2 pairs at 2.72 Å and all of the Co1–V pairs at 3.84 Å)", "energy_meV_per_magnetic_atom": 0}, {"order": "spins opposed in none of the Co1–Co2 pairs at 2.55 Å, all of the Co2–V pairs at 2.57 Å, none of the Co2–Co2 pairs at 2.72 Å and none of the Co1–V pairs at 3.84 Å", "energy_meV_per_magnetic_atom": 11.6}, {"order": "spins opposed in none of the Co1–Co2 pairs at 2.55 Å, all of the Co2–V pairs at 2.57 Å, all of the Co2–Co2 pairs at 2.72 Å and all of the Co1–V pairs at 3.84 Å (0.9 μB on V)", "energy_meV_per_magnetic_atom": 40}, {"order": "spins opposed in all of the Co1–Co2 pairs at 2.55 Å, all of the Co2–V pairs at 2.57 Å, none of the Co2–Co2 pairs at 2.72 Å and none of the Co1–V pairs at 3.84 Å (0.5 μB on V)", "energy_meV_per_magnetic_atom": 96}]}, "ground_state": {"method": "r²SCAN", "program": "dft", "energy_above_hull_meV_per_atom": 57}, "notes_on_the_results": {"notes": ["By their coarse meshes of k-points, the list's energies can be several meV off.", "The polarisation is averaged over about 0.1 eV, and is negative since it favours the minority spin.", "Spins are parallel out to 2.55 Å, and opposed in all of the Co2–V pairs at 2.57 Å and in all of the Co1–V pairs at 2.67 Å.", "This is the lowest state found from 46 collinear starts. The list's distances and energies, per V or Co atom, are from rougher runs with fewer k-points, on the structure relaxed from parallel spins. Some spins of a parallel start turned over by themselves, so there is no relaxed parallel state to compare with. The list leaves out further states, from +40 up."]}}